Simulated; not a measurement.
{"formula": "SrNi4Ga6", "space_group": "P-6m2", "property": "plasma frequency and Fermi velocity", "method": {"name": "r²SCAN", "program": "The DFT code and BoltzTraP2 26.3.1", "known_error": "In our tests on 28 metals, its plasma frequencies missed the measured ones by 13% in the median and were mostly too high, most of all in the magnets Fe and FeSn, at 1.7 and 2.6 times the measured."}, "notes": ["BoltzTraP2 interpolated the bands from 126 irreducible k-points. The sums over the Fermi surface are at 300 K, without spin–orbit coupling. The plasma frequency is Drude's, unscreened. All electrons are taken to have one mean free path λ, which isn't calculated. Correlations that make electrons heavier are left out."], "structure": {"cell": {"a": 6.952, "c": 3.964}, "sites": [["Sr", "1a", 0, 0, 0], ["Ni", "1c", "1/3", "2/3", 0], ["Ni", "3k", 0.786, 0.214, 0.5], ["Ga", "3j", 0.5345, 0.4655, 0], ["Ga", "3k", 0.2011, 0.7989, 0.5]], "relaxed_in": "r²SCAN", "starting_structure": "a calculated one from the Alexandria database"}, "values": {"plasma_frequency_eV": 4.88, "rms_fermi_velocity_1e5_m_per_s": 6.36, "resistivity_times_mean_free_path_1e-16_ohm_m2": 14.3, "lowest_plasma_frequency_eV": 3.41, "highest_plasma_frequency_eV": 6.95, "resistivity_times_mean_free_path_along_best_axis_1e-16_ohm_m2": 7.48, "resistivity_times_mean_free_path_along_worst_axis_1e-16_ohm_m2": 26.4}, "ground_state": {"method": "r²SCAN", "program": "dft", "energy_above_hull_meV_per_atom": 81, "magnetic_order": "none"}, "notes_on_the_results": {"notes": ["The plasma frequency is 3.41 eV in the ab plane and 6.95 along c, with a root mean square of 4.88. On their own k-mesh, these sums have 0.34 states per eV and atom at the Fermi level.", "The resistivity times λ is 26.4 × 10⁻¹⁶ Ω m² in the ab plane and 7.48 along c, with a harmonic mean of 14.3."]}, "run_times": {"this_property": ["r²SCAN single point with band energies (11 atoms, 360 k-points, bands at 56 k-points): 19 s on 4 vCPUs (AMD EPYC).", "r²SCAN single point with band energies, 2 runs (11 atoms, 360 k-points): 15 s (bands at 126 k-points) and 24 s (bands at 320 k-points) on 16 vCPUs (AMD EPYC).", "BoltzTraP2, band interpolation and Boltzmann transport, 2 runs (11 atoms, 6 bands): 7 s (126 irreducible k-points) and 8 s (56 irreducible k-points) on 4 vCPUs (Intel Xeon).", "Together these used 13 vCPU-minutes."]}}